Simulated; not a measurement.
{"formula": "Mg2ZnO3", "space_group": "Cmc2_1", "property": "point defect", "of": {"defect": "Zn on Mg's site"}, "method": {"name": "r²SCAN supercell at one k-point, searched from several starting structures in PBEsol, corrected for its size, and set against HSE06's band edges", "program": "VASP 6.6.1, with our DFT code for the band edges and the permittivity, and pydefect 0.10.1 for the correction"}, "notes": ["Charges from +2 to −2 were calculated, in a supercell of 72 atoms whose images lie 9.8 Å apart. There, at one mean-value k-point, away from Γ, VASP relaxed 17 defect structures with PBEsol, and then, with r²SCAN, the best at each charge that the defect held. A relaxation stops, often at its first step in the second functional, once it is predicted to gain under 4 meV more in the first or 8 meV in the second, and that gain is counted. One that runs out of steps may have up to 50 meV left. The size correction (after Kumagai and Oba) uses a static permittivity of 6.1 to 7.3 by axis.", "An electron that might trap itself beside it wasn't sought. Only the nearest neighbours are listed, so longer bonds may be left out.", "The remaining notes are on the crystal's structure and ground state.", "The gap in r²SCAN is typically 20 to 30% too narrow, by our tests."], "caution": "Some of these results are doubtful; see the notes after them.", "structure": {"cell": {"a": 9.781, "b": 5.645, "c": 5.131}, "sites": [["Mg", "8b", 0.1663, 0.168, 0], ["Zn", "4a", 0, 0.3324, 0.4979], ["O", "4a", 0, 0.3329, 0.8865], ["O", "8b", 0.1677, 0.1648, 0.3856]], "relaxed_in": "r²SCAN", "starting_structure": "a calculated one from the Alexandria database"}, "values": {"stable_charges": null, "transition_levels": null, "formation_energy_with_fermi_level_at_valence_band_top_eV": null, "formation_energy_with_fermi_level_in_mid_gap_eV": null}, "ground_state": {"method": "r²SCAN", "program": "our DFT code", "energy_above_hull_meV_per_atom": 72, "magnetic_order": "none"}, "notes_on_the_results": {"notes": ["The band edges are HSE06's, by our DFT code, 4.3 eV apart. Aligned by the mean electrostatic potential, HSE06's valence-band top lies 0.87 eV below r²SCAN's, and its conduction-band bottom 0.26 eV above r²SCAN's, whose gap is 3.17 eV with the supercell's settings. Unless it is said below, a deep level stays put while those edges move, so its depth changes by that edge's shift.", "The defect's levels aren't settled, since the search for a trapped hole found only one that has at most a quarter of its orbital on any one atom, and whose depth this method can't give. Such a carrier can still be a small polaron that one atom shares with its neighbours. By r²SCAN or r²SCAN+rVV10, with the self-interaction taken out, most that we examined had over two thirds of their orbital on seven atoms.", "What follows is what came out all the same, and none of it is settled. The states that are counted give no level in the gap.", "At a charge of 0, it has 4 O at 1.98 Å, where Mg had 4 O at 1.97 Å.", "Formation energy, not settled: −0.14 eV with the Fermi level in mid-gap (−0.14 eV at the valence-band top and −0.14 eV at the conduction-band bottom), under the conditions of growth that favour the defect most, with chemical potentials, counted from the elements at 0 K, of 0.00 eV for Zn and −2.67 eV for Mg, in equilibrium with solid MgO from the Materials Project and solid ZnO from the Materials Project. Where the energy is below zero, the defect would form until it had moved the Fermi level. These energies put the crystal 72 meV per atom above its competing phases of other formulas, so it is taken as level with them, which narrows the chemical potentials' range or fixes them.", "These further numbers aren't settled. At a charge of +1 the search for a trapped hole found one that is bound by 0.46 eV, but only 22% of it lies on its leading atom. The distortion that traps the hole costs 0.47 eV, so that its light would peak at 3.38 eV.", "The remaining notes are on the crystal's structure and ground state.", "Another structure of this formula, one from the Materials Project in space group P-3m1, lies 38 meV per atom below the crystal."], "on_the_method": {"known_error": "This sort of defect wasn't checked systematically, but donors' levels deeper than 0.1 eV were 0.4 eV from measured ones on average, and anion vacancies' 0.6 eV; formation energies were 0.5 eV off for Schottky and Frenkel pairs, nearly all in halides, and a like calculation of neutral oxygen vacancies was 0.8 eV off."}}, "run_times": {"this_property": ["Our DFT code, r²SCAN single point (12 atoms, 72 k-points): 8 s on 4 vCPUs (AMD EPYC).", "Our DFT code, HSE06 single point (12 atoms, 36 k-points): 18 s on 16 vCPUs (AMD EPYC).", "Our DFT code, r²SCAN single point with band energies (12 atoms, 150 k-points, bands at 4 k-points): 12 s on 4 vCPUs (AMD EPYC).", "Our DFT code, r²SCAN DFPT Γ-point phonons, permittivity and Born charges with their ground state (12 atoms, 72 k-points, further k-points of its own for the field's response): 24 s on 16 vCPUs (AMD EPYC).", "pydefect, finite-size charge corrections, 19 runs: 2 to 5 s each on 4 vCPUs (AMD EPYC), summing to 49 s.", "Its runs, timed or not, include those on the perfect crystal, and any on an element, but not those behind its hull of competing phases."]}}